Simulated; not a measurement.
{"reaction": "ZrCl3(OiPr) → ZrCl2(OiPr) + Cl", "what": "Loss of Cl from trichloro(isopropoxo)zirconium as a radical, in the gas", "ligands": {"OiPr": "isopropoxo"}, "about": "Each species is calculated as one uncharged molecule in vacuum, in its lowest form found, whatever its form in a real solid, liquid or vapour. Molecules are chosen to fill series, and some have never been made.", "series": ["Loss of Cl from MCl3(OiPr) as a radical, in the gas", "Loss of X from Zr(OiPr)X3 as a radical, in the gas", "Loss of Cl from ZrCl3Z as a radical, in the gas", "Loss of Cl from ZrClₙ(OiPr)₄₋ₙ as a radical, in the gas"], "method": {"program": "The DFT code, in Gaussian basis sets, with all electrons and scalar relativity (X2C).", "structures": "Shapes, conformers and spins were searched with the learned potential OrbMol-v2. The lowest few of each spin were then relaxed in PBE0-D3(BJ), which also gave the harmonic vibrations. That used x2c-TZVPPall on C and H, and the energies' basis on other atoms.", "energies": "Single points on those structures, each with a search for lower electronic states, in x2c-TZVPPall (quadruple zeta from K on) with added diffuse functions, and with no counterpoise correction. Open shells are unrestricted, and so is a singlet where that lowers it. Each species has the spin that is lowest in ωB97M-V, which is the main method. ωB97M(2) is a double hybrid. Its second-order term can fail badly for a partly filled d shell, above all in the first row.", "CCSD(T)": "On restricted Hartree–Fock orbitals, in x2c-TZVPPall, plus MP2's change on going to x2c-QZVPPall with added diffuse functions. Hf to Hg instead have cc-pwCVTZ-PP and cc-pwCVQZ-PP, with core potentials. The valence is correlated, with any shells just under it, and the rest is frozen. It isn't extrapolated to a complete basis.", "thermal_terms": "An ideal gas at 1 bar, of rigid rotors with PBE0-D3(BJ)'s unscaled harmonic vibrations. The entropy of modes under about 100 cm⁻¹ is damped by Grimme's formula. Only one conformer counts, so entropies and free energies of floppy molecules are rough. All the methods share these terms, and the spin–orbit shift.", "charges_and_bond_orders": "Intrinsic charges and spin populations come from the DFT code's own form of intrinsic atomic orbitals, and bond orders are Wiberg–Mayer indices in similar orbitals.", "spin_orbit_coupling": "Its shift is that of self-consistent two-component PBE0, in a triple-zeta basis with spin–orbit core potentials on heavy atoms. A light degenerate radical has its first-order lowering instead, and a free F, Cl or Br atom has its hydride's shift plus that lowering (an atom's from the DFT code's built-in PBE atom)."}, "check_against_measurements": "This reaction counts as unchecked, as the check had too few cases like it. On 30 measured transition metals' bond enthalpies (nearly all to F, Cl or methyl, and none of them to Zr or Hf), ωB97M-V is off by a mean of 18 kJ/mol (4.8%), and passes the marks that were set beforehand.", "check_of_the_search": "Of 139 random reactions that were searched again, with 2.5 times the effort and other random starts, 0 of 263 species and 2 of 32 saddles came out over 4 kJ/mol lower. The largest fall in a barrier was 41 kJ/mol (13%). The reaction enthalpies moved by a mean of 0.1 kJ/mol (0.04%). That leaves out 1 whose repeat hadn't ended.", "products_less_reactants": {"enthalpy_at_298_K_kJ_per_mol": {"ωB97M-V": 486.3, "PBE0-D3(BJ)": 484.1, "r²SCAN-D4": 490.1, "ωB97M(2)": 484.8, "CCSD(T)": 481.2}, "agreement": "The 5 values agree on its sign. They span 9 kJ/mol, or 2% of ωB97M-V's.", "its_parts_kJ_per_mol": {"ωB97M-V electronic energy": 492.5, "spin–orbit shift": -3.7, "PBE0-D3(BJ) zero-point energy": -4.4, "heating to 298 K": 2.0}, "PBE0-D3(BJ)_entropy_at_298_K_J_per_mol_K": 145, "ωB97M-V_Gibbs_energy_at_1_bar_kJ_per_mol": {"298 K": 443, "500 K": 413, "700 K": 383}, "D3(BJ)_dispersion's_part_of_PBE0's_value_kJ_per_mol": 8.7}, "the_broken_bond_in_PBE0-D3(BJ)": {"ligand": "Cl", "distances_Å": {"Zr–Cl": 2.345}, "bond_order": 0.97, "relaxed_force_constant_N_per_m": 228, "ligand's_intrinsic_charge_e": -0.38, "ligand's_Bader_charge_e": -0.64, "electronic_energy_to_part_the_unrelaxed_fragments_kJ_per_mol": 514, "their_relaxation_afterwards_kJ_per_mol": {"the rest": -25, "the ligand": 0}}, "ceilings_on_the_rate": {"method": "A rough ceiling, as no path was searched: the equilibrium constant, times the rate at which the two products would rejoin if every collision of hard spheres 5 Å across did so, and at most kT/h. A barrier to rejoining, a change of spin or the need to line up makes the real rate lower, perhaps by powers of ten. It's the forward rate alone, in the high-pressure limit, so a small molecule at a reactor's pressure can be far slower, and a surface far faster. The rates aren't checked against measurements, and an error of 10 kJ/mol changes one 8-fold at 300 °C. The methods share their entropies, whose error can be tenfold too, and isn't in the spread.", "200 °C": {"log10_of_the_rate_per_s": {"ωB97M-V": -36.2, "PBE0-D3(BJ)": -36.0, "r²SCAN-D4": -36.6, "ωB97M(2)": -36.1, "CCSD(T)": -35.7}, "spread_across_methods_in_powers_of_ten": 1.0, "in_ωB97M-V": {"set_by": "the products' parting", "ΔH_kJ_per_mol": 486, "log10_of_the_prefactor_of_exp(−ΔH/RT)_per_s": 17.5}}, "300 °C": {"log10_of_the_rate_per_s": {"ωB97M-V": -26.9, "PBE0-D3(BJ)": -26.7, "r²SCAN-D4": -27.2, "ωB97M(2)": -26.7, "CCSD(T)": -26.4}, "spread_across_methods_in_powers_of_ten": 0.8, "in_ωB97M-V": {"set_by": "the products' parting", "ΔH_kJ_per_mol": 486, "log10_of_the_prefactor_of_exp(−ΔH/RT)_per_s": 17.4}}, "400 °C": {"log10_of_the_rate_per_s": {"ωB97M-V": -20.3, "PBE0-D3(BJ)": -20.1, "r²SCAN-D4": -20.6, "ωB97M(2)": -20.2, "CCSD(T)": -19.9}, "spread_across_methods_in_powers_of_ten": 0.7, "in_ωB97M-V": {"set_by": "the products' parting", "ΔH_kJ_per_mol": 486, "log10_of_the_prefactor_of_exp(−ΔH/RT)_per_s": 17.4}}}, "species": [{"species": "ZrCl3(OiPr)", "name": "trichloro(isopropoxo)zirconium", "formula": "C3H7Cl3OZr", "spin": "singlet", "starts_relaxed": {"by the learned potential": 24, "by DFT, until clearly higher": 2}, "in_PBE0-D3(BJ)": {"bonds_to_the_centre": [{"ligand": "Cl", "count": 3, "distances_Å": {"Zr–Cl": 2.345}, "bond_order": 0.97, "relaxed_force_constant_N_per_m": 228, "ligand's_intrinsic_charge_e": -0.38}, {"ligand": "OiPr", "count": 1, "distances_Å": {"Zr–O": 1.859}, "bond_order": 1.2, "relaxed_force_constant_N_per_m": 468, "ligand's_intrinsic_charge_e": -0.22}], "angles_degrees": {"Cl–Zr–Cl": [111], "Cl–Zr–O": [108]}, "centre's_charge_e": {"intrinsic": 1.36, "Bader": 2.45}, "dipole_moment_D": 3.9, "highest_filled_level_eV": -8.98, "orbital_gap_eV": 7.21, "zero_point_energy_kJ_per_mol": 267.3, "entropy_at_298_K_J_per_mol_K": 473, "strongest_harmonic_infrared_bands_[cm⁻¹,km/mol]": [[411, 216], [446, 54], [1059, 176], [1171, 389], [1195, 110]], "atoms_Å": "Zr 0.000 0.000 0.000; Cl 2.088 0.769 0.742; Cl 0.042 -0.443 -2.302; Cl -1.694 1.538 0.516; C -0.426 -3.951 0.524; C -0.765 -2.821 1.471; C -2.235 -2.763 1.825; O -0.384 -1.592 0.879; H 0.637 -3.950 0.284; H -0.676 -4.910 0.979; H -0.992 -3.850 -0.404; H -0.171 -2.919 2.386; H -2.534 -3.678 2.338; H -2.839 -2.661 0.921; H -2.443 -1.916 2.479"}}, {"species": "ZrCl2(OiPr)", "name": "dichloro(isopropoxo)zirconium", "formula": "C3H7Cl2OZr", "spin": "doublet", "⟨S²⟩_in_ωB97M-V": 0.751, "starts_relaxed": {"by the learned potential": 32, "by DFT, until clearly higher": 2}, "in_PBE0-D3(BJ)": {"bonds_to_the_centre": [{"ligand": "Cl", "count": 2, "distances_Å": {"Zr–Cl": 2.358}, "bond_order": 0.94, "relaxed_force_constant_N_per_m": 213, "ligand's_intrinsic_charge_e": -0.42}, {"ligand": "OiPr", "count": 1, "distances_Å": {"Zr–O": 1.874}, "bond_order": 1.17, "relaxed_force_constant_N_per_m": 439, "ligand's_intrinsic_charge_e": -0.26}], "angles_degrees": {"Cl–Zr–Cl": [125], "Cl–Zr–O": [117, 118]}, "centre's_charge_e": {"intrinsic": 1.11, "Bader": 1.96}, "centre's_intrinsic_spin_population": 1.05, "dipole_moment_D": 3.75, "highest_filled_level_eV": -5.51, "orbital_gap_eV": 3.57, "zero_point_energy_kJ_per_mol": 262.8, "entropy_at_298_K_J_per_mol_K": 453, "strongest_harmonic_infrared_bands_[cm⁻¹,km/mol]": [[406, 102], [441, 48], [1057, 163], [1174, 292], [1197, 163]], "atoms_Å": "Zr 0.000 0.000 0.000; Cl 1.664 -0.445 -1.610; Cl -1.207 2.020 0.170; C -0.180 -3.727 1.512; C -0.758 -2.441 2.063; C -2.262 -2.494 2.224; O -0.417 -1.369 1.210; H -0.622 -3.953 0.539; H 0.900 -3.645 1.391; H -0.391 -4.558 2.187; H -0.298 -2.225 3.034; H -2.541 -3.285 2.923; H -2.738 -2.700 1.264; H -2.644 -1.546 2.605"}}, {"species": "Cl", "name": "chlorine atom", "formula": "Cl", "smiles": "[Cl]", "spin": "doublet", "⟨S²⟩_in_ωB97M-V": 0.752}], "run_times": ["search over shapes, conformers and spins, with the learned potential OrbMol-v2, 2 runs (14 to 15 atoms): 55 to 58 s each on 4 vCPUs (AMD EPYC).", "PBE0-D3(BJ) relaxations and vibrations, in the DFT code, 2 runs (14 to 15 atoms): 312 to 430 s each on 8 vCPUs (AMD EPYC).", "single points in four functionals, with PBE0's charges and bond orders, in the DFT code, 2 runs (14 to 15 atoms): 137 to 205 s each on 8 vCPUs (AMD EPYC).", "PBE0-D3(BJ) relaxations and vibrations, in the DFT code (1 atoms): 5 s on 4 vCPUs (Intel Xeon).", "single points in four functionals, with PBE0's charges and bond orders, in the DFT code (1 atoms): 7 s on 4 vCPUs (Intel Xeon).", "PBE0 single points without and with spin–orbit coupling, in the DFT code (15 atoms): 19 s on 8 vCPUs (AMD EPYC).", "CCSD(T) in a triple-zeta basis, and MP2 in a quadruple-zeta one, in the DFT code (15 atoms): 389 s on 16 vCPUs (AMD EPYC).", "PBE0 single points without and with spin–orbit coupling, in the DFT code, 2 runs (2 to 14 atoms): 3 to 142 s each on 4 vCPUs (AMD EPYC).", "CCSD(T) in a triple-zeta basis, and MP2 in a quadruple-zeta one, in the DFT code, in which at least one calculation stopped for want of memory (14 atoms): 204 s on 16 vCPUs (AMD EPYC).", "CCSD(T) in a triple-zeta basis, and MP2 in a quadruple-zeta one, in the DFT code (14 atoms): 877 s on 32 vCPUs (AMD EPYC).", "CCSD(T) in a triple-zeta basis, and MP2 in a quadruple-zeta one, in the DFT code (1 atoms): 4 s on 4 vCPUs (AMD EPYC).", "PBE0-D3(BJ) single points of the two unrelaxed fragments, in the DFT code (14 atoms): 27 s on 4 vCPUs (AMD EPYC)."]}